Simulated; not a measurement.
{"material": "amorphous Al₀.₆Ta₀.₄O₁.₉ on 4H-SiC", "family": "amorphous insulators on GaN and silicon carbide", "design": {"channel": "4H-SiC", "host": "Al", "guest": "Ta", "share": 0.4, "nitrogen": 0}, "what": "one periodic stack of amorphous Al₀.₆Ta₀.₄O₁.₉ and 4H-SiC(0001), with two interfaces", "formula": "Al22Ta14C120H24O80Si120", "method": "Quenched from the melt with the learned potential PET-MAD, and partly relaxed in r²SCAN with the channel's inner planes held. The barriers use this stack's line-up, HSE06 edges for the channel, and dielectric-dependent PBE0 edges for the vibrating glass. The channel is two mirrored halves, whose backs are capped with hydrogen and face each other across a gap.", "check_against_measurements": {"summary": "Barriers for holes were compared with 18 photoemission values from three groups, mostly of simple oxides on GaN. A change of insulator within one group's values was 0.63 eV off, against 1.03 eV for predicting no change, but among the metal oxides alone it was hardly better than predicting no change. Barriers for electrons failed the same check (1.6 eV off, no better than no change), and oxynitrides, the interface's own dipole and the other properties are unchecked.", "properties": {"barrier for holes": {"bar": "missed, with an error in a change of 0.63 eV, where 0.5 was allowed and predicting no change gives 1.03", "least_change_taken_as_resolved": "0.65 eV"}}, "failed": {"barrier for electrons": "an error in a change of 1.63 eV, against a bar of 0.50 and 1.60 for predicting no change"}}, "known_limit": "Against 12 measured cases on GaN and SiC, ten of this method's conduction edges were within about 0.8 eV, as often high as low. MgO's was about 3 eV too low, and that of an oxide of Al and Ti 1.5 eV too high. So a change in the barrier for electrons between insulators was no better than predicting none.", "caveats": ["By our own rule, a cell is partly crystallised if its cations' strongest Bragg peak is over half a perfect crystal's. Glassy ones have 0.15 to 0.4 of it, and some lie between.", "The hybrid's gaps of these glasses can miss those of real films by about 2 eV either way. Silica's is 9.9 eV against a measured 8.9 (Afanas'ev and Stesmans, 2000), and MgO's barriers on GaN are 2.3 eV for holes and 0.1 for electrons, against a measured 1.2 and 2.8 (Supardan and colleagues, 2019)."], "against_photoemission": "This very pair wasn't compared. In the check's Al₂O₃ on 4H-SiC, the insulator's conduction edge over the channel's valence edge is 0.82 eV below one group's measured value, and the barrier for holes is 0.71 eV above one group's measured value. This design may miss by another amount.", "quench_ps": 13.8, "partly_crystallised": false, "strongest_bragg_peak_of_the_cations": 0.258, "barriers_ev": {"electrons": 0.584, "holes": 2.766}, "r2scan_gap_at_one_k_point_ev": 2.661, "largest_force_left_ev_angstrom": 0.056, "structure_from_learned_potential": {"lattice_angstrom": [[9.228, 5.328, 0.0], [-9.228, 5.328, 0.0], [0.0, 0.0, 44.534]], "sites_fractional": [["Si", 1.0, 0.5046, 0.6153], ["Si", 0.1672, 0.8398, 0.6143], ["Si", 0.0028, 0.0093, 0.6179], ["Si", 0.1624, 0.3354, 0.6161], ["Si", 0.3284, 0.6697, 0.616], ["Si", 0.331, 0.1744, 0.6139], ["Si", 0.4992, 0.5013, 0.6142], ["Si", 0.6642, 0.8316, 0.6179], ["Si", 0.4973, 0.008, 0.6142], ["Si", 0.6664, 0.3389, 0.6135], ["Si", 0.8327, 0.6698, 0.6158], ["Si", 0.8292, 0.1713, 0.6155], ["C", 0.1649, 0.6711, 0.6008], ["C", 0.3316, 0.0063, 0.6002], ["C", 0.165, 0.1716, 0.6006], ["C", 0.3314, 0.5032, 0.6021], ["C", 0.4987, 0.8374, 0.6032], ["C", 0.499, 0.3365, 0.6001], ["C", 0.6652, 0.6687, 0.6009], ["C", 0.8309, 0.0021, 0.6035], ["C", 0.6649, 0.1706, 0.6001], ["C", 0.8344, 0.5044, 0.6011], ["C", 0.9991, 0.839, 0.6024], ["C", 0.9973, 0.3365, 0.6015], ["Si", 0.1662, 0.6673, 0.5587], ["Si", 0.3329, 0.0011, 0.5583], ["Si", 0.1659, 0.1672, 0.5588], ["Si", 0.3328, 0.5005, 0.5593], ["Si", 0.5001, 0.8338, 0.5597], ["Si", 0.4997, 0.3338, 0.5582], ["Si", 0.6665, 0.6673, 0.559], ["Si", 0.8329, 0.0, 0.56], ["Si", 0.6665, 0.1671, 0.5584], ["Si", 0.8338, 0.5009, 0.5588], ["Si", 0.9996, 0.8347, 0.5595], ["Si", 0.9994, 0.3336, 0.5591], ["C", 0.1667, 0.5, 0.5448], ["C", 0.3333, 0.8333, 0.5448], ["C", 0.1667, 1.0, 0.5448], ["C", 0.3333, 0.3333, 0.5448], ["C", 0.5, 0.6667, 0.5448], ["C", 0.5, 0.1667, 0.5448], ["C", 0.6667, 0.5, 0.5448], ["C", 0.8333, 0.8333, 0.5448], ["C", 0.6667, 1.0, 0.5448], ["C", 0.8333, 0.3333, 0.5448], ["C", 0.0, 0.6667, 0.5448], ["C", 0.0, 0.1667, 0.5448], ["Si", 0.1667, 0.5, 0.5023], ["Si", 0.3333, 0.8333, 0.5023], ["Si", 0.1667, 1.0, 0.5023], ["Si", 0.3333, 0.3333, 0.5023], ["Si", 0.5, 0.6667, 0.5023], ["Si", 0.5, 0.1667, 0.5023], ["Si", 0.6667, 0.5, 0.5023], ["Si", 0.8333, 0.8333, 0.5023], ["Si", 0.6667, 1.0, 0.5023], ["Si", 0.8333, 0.3333, 0.5023], ["Si", 0.0, 0.6667, 0.5023], ["Si", 0.0, 0.1667, 0.5023], ["C", 0.1667, 0.6667, 0.4881], ["C", 0.3333, 0.0, 0.4881], ["C", 0.1667, 0.1667, 0.4881], ["C", 0.3333, 0.5, 0.4881], ["C", 0.5, 0.8333, 0.4881], ["C", 0.5, 0.3333, 0.4881], ["C", 0.6667, 0.6667, 0.4881], ["C", 0.8333, 0.0, 0.4881], ["C", 0.6667, 0.1667, 0.4881], ["C", 0.8333, 0.5, 0.4881], ["C", 0.0, 0.8333, 0.4881], ["C", 0.0, 0.3333, 0.4881], ["Si", 0.1667, 0.6667, 0.4457], ["Si", 0.3333, 0.0, 0.4457], ["Si", 0.1667, 0.1667, 0.4457], ["Si", 0.3333, 0.5, 0.4457], ["Si", 0.5, 0.8333, 0.4457], ["Si", 0.5, 0.3333, 0.4457], ["Si", 0.6667, 0.6667, 0.4457], ["Si", 0.8333, 0.0, 0.4457], ["Si", 0.6667, 0.1667, 0.4457], ["Si", 0.8333, 0.5, 0.4457], ["Si", 0.0, 0.8333, 0.4457], ["Si", 0.0, 0.3333, 0.4457], ["C", 1.0, 0.5, 0.4317], ["C", 0.1667, 0.8333, 0.4317], ["C", 0.0, 0.0, 0.4317], ["C", 0.1667, 0.3333, 0.4317], ["C", 0.3333, 0.6667, 0.4317], ["C", 0.3333, 0.1667, 0.4317], ["C", 0.5, 0.5, 0.4317], ["C", 0.6667, 0.8333, 0.4317], ["C", 0.5, 1.0, 0.4317], ["C", 0.6667, 0.3333, 0.4317], ["C", 0.8333, 0.6667, 0.4317], ["C", 0.8333, 0.1667, 0.4317], ["Si", 1.0, 0.5, 0.3892], ["Si", 0.1667, 0.8333, 0.3892], ["Si", 0.0, 0.0, 0.3892], ["Si", 0.1667, 0.3333, 0.3892], ["Si", 0.3333, 0.6667, 0.3892], ["Si", 0.3333, 0.1667, 0.3892], ["Si", 0.5, 0.5, 0.3892], ["Si", 0.6667, 0.8333, 0.3892], ["Si", 0.5, 1.0, 0.3892], ["Si", 0.6667, 0.3333, 0.3892], ["Si", 0.8333, 0.6667, 0.3892], ["Si", 0.8333, 0.1667, 0.3892], ["C", 0.1667, 0.6667, 0.375], ["C", 0.3333, 0.0, 0.375], ["C", 0.1667, 0.1667, 0.375], ["C", 0.3333, 0.5, 0.375], ["C", 0.5, 0.8333, 0.375], ["C", 0.5, 0.3333, 0.375], ["C", 0.6667, 0.6667, 0.375], ["C", 0.8333, 0.0, 0.375], ["C", 0.6667, 0.1667, 0.375], ["C", 0.8333, 0.5, 0.375], ["C", 0.0, 0.8333, 0.375], ["C", 0.0, 0.3333, 0.375], ["H", 0.1667, 0.6667, 0.351], ["H", 0.3333, 0.0, 0.351], ["H", 0.1667, 0.1667, 0.351], ["H", 0.3333, 0.5, 0.351], ["H", 0.5, 0.8333, 0.351], ["H", 0.5, 0.3333, 0.351], ["H", 0.6667, 0.6667, 0.351], ["H", 0.8333, 0.0, 0.351], ["H", 0.6667, 0.1667, 0.351], ["H", 0.8333, 0.5, 0.351], ["H", 0.0, 0.8333, 0.351], ["H", 0.0, 0.3333, 0.351], ["Si", 0.0014, 0.5007, 0.0011], ["Si", 0.1739, 0.8348, 0.001], ["Si", 0.0068, 0.0001, 0.9988], ["Si", 0.1708, 0.3339, 0.0007], ["Si", 0.333, 0.6648, 0.001], ["Si", 0.3394, 0.1644, 0.999], ["Si", 0.504, 0.5043, 0.0005], ["Si", 0.6677, 0.8345, 0.9997], ["Si", 0.504, 0.0009, 0.9997], ["Si", 0.6712, 0.3362, 0.0], ["Si", 0.835, 0.6689, 0.0022], ["Si", 0.8386, 0.1707, 0.0007], ["C", 0.1694, 0.6665, 0.0152], ["C", 0.3388, 0.0004, 0.0149], ["C", 0.1709, 0.1662, 0.0134], ["C", 0.3368, 0.5015, 0.0149], ["C", 0.5012, 0.833, 0.0136], ["C", 0.5029, 0.3361, 0.0134], ["C", 0.6681, 0.6698, 0.015], ["C", 0.8372, 0.0007, 0.0127], ["C", 0.6698, 0.1675, 0.014], ["C", 0.8357, 0.5019, 0.0149], ["C", 0.005, 0.8348, 0.0141], ["C", 0.0035, 0.3345, 0.0147], ["Si", 0.1673, 0.6667, 0.057], ["Si", 0.3344, 0.0002, 0.0567], ["Si", 0.1674, 0.1662, 0.056], ["Si", 0.3339, 0.5003, 0.0569], ["Si", 0.4999, 0.8332, 0.0564], ["Si", 0.5002, 0.3337, 0.0561], ["Si", 0.6664, 0.6671, 0.0569], ["Si", 0.8342, 0.0, 0.056], ["Si", 0.6669, 0.1667, 0.0564], ["Si", 0.8336, 0.5002, 0.0568], ["Si", 0.0012, 0.834, 0.0565], ["Si", 0.0005, 0.3335, 0.0567], ["C", 0.1667, 0.5, 0.0706], ["C", 0.3333, 0.8333, 0.0706], ["C", 0.1667, 1.0, 0.0706], ["C", 0.3333, 0.3333, 0.0706], ["C", 0.5, 0.6667, 0.0706], ["C", 0.5, 0.1667, 0.0706], ["C", 0.6667, 0.5, 0.0706], ["C", 0.8333, 0.8333, 0.0706], ["C", 0.6667, 1.0, 0.0706], ["C", 0.8333, 0.3333, 0.0706], ["C", 0.0, 0.6667, 0.0706], ["C", 0.0, 0.1667, 0.0706], ["Si", 0.1667, 0.5, 0.1131], ["Si", 0.3333, 0.8333, 0.1131], ["Si", 0.1667, 1.0, 0.1131], ["Si", 0.3333, 0.3333, 0.1131], ["Si", 0.5, 0.6667, 0.1131], ["Si", 0.5, 0.1667, 0.1131], ["Si", 0.6667, 0.5, 0.1131], ["Si", 0.8333, 0.8333, 0.1131], ["Si", 0.6667, 1.0, 0.1131], ["Si", 0.8333, 0.3333, 0.1131], ["Si", 0.0, 0.6667, 0.1131], ["Si", 0.0, 0.1667, 0.1131], ["C", 0.1667, 0.6667, 0.1272], ["C", 0.3333, 0.0, 0.1272], ["C", 0.1667, 0.1667, 0.1272], ["C", 0.3333, 0.5, 0.1272], ["C", 0.5, 0.8333, 0.1272], ["C", 0.5, 0.3333, 0.1272], ["C", 0.6667, 0.6667, 0.1272], ["C", 0.8333, 0.0, 0.1272], ["C", 0.6667, 0.1667, 0.1272], ["C", 0.8333, 0.5, 0.1272], ["C", 0.0, 0.8333, 0.1272], ["C", 0.0, 0.3333, 0.1272], ["Si", 0.1667, 0.6667, 0.1696], ["Si", 0.3333, 0.0, 0.1696], ["Si", 0.1667, 0.1667, 0.1696], ["Si", 0.3333, 0.5, 0.1696], ["Si", 0.5, 0.8333, 0.1696], ["Si", 0.5, 0.3333, 0.1696], ["Si", 0.6667, 0.6667, 0.1696], ["Si", 0.8333, 0.0, 0.1696], ["Si", 0.6667, 0.1667, 0.1696], ["Si", 0.8333, 0.5, 0.1696], ["Si", 0.0, 0.8333, 0.1696], ["Si", 0.0, 0.3333, 0.1696], ["C", 1.0, 0.5, 0.1836], ["C", 0.1667, 0.8333, 0.1836], ["C", 0.0, 0.0, 0.1836], ["C", 0.1667, 0.3333, 0.1836], ["C", 0.3333, 0.6667, 0.1836], ["C", 0.3333, 0.1667, 0.1836], ["C", 0.5, 0.5, 0.1836], ["C", 0.6667, 0.8333, 0.1836], ["C", 0.5, 1.0, 0.1836], ["C", 0.6667, 0.3333, 0.1836], ["C", 0.8333, 0.6667, 0.1836], ["C", 0.8333, 0.1667, 0.1836], ["Si", 1.0, 0.5, 0.2262], ["Si", 0.1667, 0.8333, 0.2262], ["Si", 0.0, 0.0, 0.2262], ["Si", 0.1667, 0.3333, 0.2262], ["Si", 0.3333, 0.6667, 0.2262], ["Si", 0.3333, 0.1667, 0.2262], ["Si", 0.5, 0.5, 0.2262], ["Si", 0.6667, 0.8333, 0.2262], ["Si", 0.5, 1.0, 0.2262], ["Si", 0.6667, 0.3333, 0.2262], ["Si", 0.8333, 0.6667, 0.2262], ["Si", 0.8333, 0.1667, 0.2262], ["C", 0.1667, 0.6667, 0.2403], ["C", 0.3333, 0.0, 0.2403], ["C", 0.1667, 0.1667, 0.2403], ["C", 0.3333, 0.5, 0.2403], ["C", 0.5, 0.8333, 0.2403], ["C", 0.5, 0.3333, 0.2403], ["C", 0.6667, 0.6667, 0.2403], ["C", 0.8333, 0.0, 0.2403], ["C", 0.6667, 0.1667, 0.2403], ["C", 0.8333, 0.5, 0.2403], ["C", 0.0, 0.8333, 0.2403], ["C", 0.0, 0.3333, 0.2403], ["H", 0.1667, 0.6667, 0.2643], ["H", 0.3333, 0.0, 0.2643], ["H", 0.1667, 0.1667, 0.2643], ["H", 0.3333, 0.5, 0.2643], ["H", 0.5, 0.8333, 0.2643], ["H", 0.5, 0.3333, 0.2643], ["H", 0.6667, 0.6667, 0.2643], ["H", 0.8333, 0.0, 0.2643], ["H", 0.6667, 0.1667, 0.2643], ["H", 0.8333, 0.5, 0.2643], ["H", 0.0, 0.8333, 0.2643], ["H", 0.0, 0.3333, 0.2643], ["O", 0.0381, 0.1744, 0.9191], ["O", 0.6662, 0.7595, 0.7802], ["O", 0.9225, 0.7443, 0.7618], ["Ta", 0.055, 0.8254, 0.7264], ["Al", 0.9823, 0.7418, 0.7985], ["Ta", 0.0492, 0.9994, 0.9192], ["O", 0.8714, 0.3476, 0.822], ["O", 0.9668, 0.1355, 0.7065], ["Al", 0.4554, 0.3573, 0.6813], ["O", 0.0154, 0.5163, 0.6523], ["O", 0.2167, 0.9111, 0.7532], ["O", 0.5035, 0.418, 0.8709], ["Al", 0.4912, 0.7362, 0.7713], ["Al", 0.7214, 0.7759, 0.8179], ["O", 0.04, 0.0256, 0.8735], ["O", 0.3171, 0.6483, 0.9623], ["O", 0.8557, 0.7702, 0.7123], ["Ta", 0.2618, 0.975, 0.8313], ["O", 0.164, 0.4661, 0.7999], ["O", 0.3511, 0.1456, 0.9637], ["O", 0.235, 0.8112, 0.8526], ["O", 0.6681, 0.3183, 0.8636], ["O", 0.5119, 0.4951, 0.6514], ["O", 0.6558, 0.8296, 0.9623], ["Al", 0.6732, 0.6575, 0.6695], ["O", 0.3416, 0.6453, 0.7079], ["O", 0.01, 0.5121, 0.9649], ["Al", 0.3315, 0.4917, 0.9469], ["Al", 0.2853, 0.7787, 0.8896], ["Al", 0.9934, 0.4538, 0.7936], ["O", 0.6648, 0.3377, 0.6502], ["O", 0.0217, 0.0364, 0.6537], ["O", 0.7659, 0.3049, 0.7098], ["O", 0.6535, 0.4833, 0.7561], ["O", 0.1878, 0.3483, 0.9647], ["O", 0.8516, 0.1852, 0.9638], ["Al", 0.5553, 0.8842, 0.9334], ["Ta", 0.1582, 0.5904, 0.6834], ["Al", 0.4038, 0.9909, 0.7637], ["O", 0.9166, 0.3853, 0.7592], ["O", 0.8355, 0.348, 0.9103], ["O", 0.0176, 0.9935, 0.962], ["Ta", 0.9644, 0.1034, 0.8472], ["O", 0.4678, 0.8718, 0.7527], ["Al", 0.4917, 0.2477, 0.8777], ["O", 0.9076, 0.2127, 0.8726], ["O", 0.3173, 0.4853, 0.8424], ["O", 0.622, 0.6617, 0.8492], ["O", 0.8149, 0.6759, 0.9662], ["O", 0.5155, 0.2061, 0.9144], ["O", 0.8005, 0.9532, 0.8305], ["O", 0.4912, 0.0351, 0.6509], ["O", 0.6497, 0.8205, 0.7226], ["Ta", 0.3164, 0.0141, 0.678], ["O", 0.5968, 0.545, 0.7023], ["O", 0.3579, 0.8987, 0.7015], ["O", 0.3947, 0.0005, 0.803], ["Al", 0.2147, 0.3273, 0.79], ["O", 0.41, 0.7297, 0.8058], ["O", 0.3553, 0.2928, 0.786], ["O", 0.87, 0.8234, 0.914], ["O", 0.8216, 0.6636, 0.652], ["O", 0.483, 0.204, 0.6941], ["Ta", 0.7022, 0.6842, 0.934], ["O", 0.8202, 0.6835, 0.8184], ["Al", 0.5282, 0.3337, 0.7781], ["Ta", 0.2491, 0.6232, 0.8306], ["Ta", 0.8737, 0.1938, 0.9222], ["Al", 0.4833, 0.8372, 0.7126], ["O", 0.8073, 0.182, 0.6521], ["O", 0.1446, 0.6586, 0.9106], ["O", 0.3325, 0.1867, 0.6513], ["O", 0.8744, 0.5671, 0.8628], ["Ta", 0.4372, 0.5638, 0.8759], ["Ta", 0.6897, 0.6583, 0.7399], ["O", 0.6832, 0.5193, 0.9163], ["O", 0.7148, 0.0213, 0.9151], ["O", 0.6569, 0.8028, 0.6544], ["O", 0.2178, 0.996, 0.9154], ["Al", 0.3861, 0.0419, 0.9364], ["O", 0.152, 0.3307, 0.6522], ["O", 0.0897, 0.2007, 0.8166], ["O", 0.3423, 0.1273, 0.8576], ["O", 0.3805, 0.7098, 0.8684], ["O", 0.5547, 0.1866, 0.7613], ["O", 0.8077, 0.1284, 0.7472], ["O", 0.5074, 0.993, 0.9625], ["O", 0.2941, 0.3285, 0.6998], ["Al", 0.1529, 0.6619, 0.948], ["O", 0.1906, 0.8612, 0.6509], ["O", 0.0911, 0.5095, 0.8595], ["O", 0.5018, 0.5262, 0.963], ["O", 0.1601, 0.3339, 0.7524], ["O", 0.0971, 0.4246, 0.7069], ["Al", 0.7367, 0.2501, 0.7478], ["O", 0.6834, 0.3406, 0.9644], ["Ta", 0.667, 0.1953, 0.6769], ["Al", 0.2975, 0.4658, 0.7252], ["Al", 0.1101, 0.1897, 0.6786], ["O", 0.5572, 0.7186, 0.913], ["O", 0.0857, 0.9192, 0.8134], ["Al", 0.9912, 0.2809, 0.7344], ["O", 0.4162, 0.9059, 0.9137], ["O", 0.4503, 0.5756, 0.7509], ["O", 0.3063, 0.6649, 0.6523], ["O", 0.0768, 0.6821, 0.7074], ["O", 0.1884, 0.8268, 0.9646], ["O", 0.3211, 0.4644, 0.9085], ["O", 0.072, 0.6403, 0.8043], ["Al", 0.7801, 0.0101, 0.7163], ["Al", 0.6827, 0.3585, 0.9267], ["O", 0.6216, 0.4006, 0.8124], ["Ta", 0.891, 0.3959, 0.8628], ["Ta", 0.6887, 0.5111, 0.8457], ["O", 0.1561, 0.9982, 0.7017], ["O", 0.6319, 0.0154, 0.6983]]}, "structure_after_r2scan": {"lattice_angstrom": [[9.228, 5.328, 0.0], [-9.228, 5.328, 0.0], [0.0, 0.0, 44.534]], "sites_fractional": [["Si", 0.9981, 0.5015, 0.6146], ["Si", 0.1661, 0.8373, 0.6139], ["Si", 0.0025, 0.0074, 0.6174], ["Si", 0.1616, 0.3345, 0.6156], ["Si", 0.3275, 0.6673, 0.6154], ["Si", 0.3306, 0.1706, 0.6137], ["Si", 0.497, 0.4978, 0.6136], ["Si", 0.6624, 0.828, 0.6175], ["Si", 0.4961, 0.0043, 0.614], ["Si", 0.6648, 0.3356, 0.6139], ["Si", 0.831, 0.6673, 0.6157], ["Si", 0.828, 0.1683, 0.615], ["C", 0.1637, 0.6687, 0.6006], ["C", 0.331, 0.0036, 0.6], ["C", 0.1652, 0.1706, 0.6007], ["C", 0.3304, 0.5013, 0.6018], ["C", 0.4978, 0.835, 0.603], ["C", 0.4982, 0.3336, 0.6001], ["C", 0.6638, 0.6659, 0.6007], ["C", 0.83, 0.9995, 0.6035], ["C", 0.6637, 0.168, 0.6001], ["C", 0.8325, 0.5018, 0.6012], ["C", 0.9979, 0.8367, 0.6024], ["C", 0.9961, 0.3338, 0.6011], ["Si", 0.166, 0.6669, 0.5586], ["Si", 0.3329, 0.0008, 0.5582], ["Si", 0.1662, 0.1672, 0.5588], ["Si", 0.3327, 0.5, 0.559], ["Si", 0.4999, 0.8334, 0.5595], ["Si", 0.4997, 0.3331, 0.5582], ["Si", 0.6663, 0.6667, 0.5588], ["Si", 0.8327, 0.9994, 0.5599], ["Si", 0.6662, 0.1668, 0.5583], ["Si", 0.8334, 0.5004, 0.5588], ["Si", 0.9994, 0.8341, 0.5594], ["Si", 0.9991, 0.333, 0.5588], ["C", 0.1667, 0.5, 0.5448], ["C", 0.3333, 0.8333, 0.5448], ["C", 0.1667, 1.0, 0.5448], ["C", 0.3333, 0.3333, 0.5448], ["C", 0.5, 0.6667, 0.5448], ["C", 0.5, 0.1667, 0.5448], ["C", 0.6667, 0.5, 0.5448], ["C", 0.8333, 0.8333, 0.5448], ["C", 0.6667, 1.0, 0.5448], ["C", 0.8333, 0.3333, 0.5448], ["C", 0.0, 0.6667, 0.5448], ["C", 0.0, 0.1667, 0.5448], ["Si", 0.1667, 0.5, 0.5023], ["Si", 0.3333, 0.8333, 0.5023], ["Si", 0.1667, 1.0, 0.5023], ["Si", 0.3333, 0.3333, 0.5023], ["Si", 0.5, 0.6667, 0.5023], ["Si", 0.5, 0.1667, 0.5023], ["Si", 0.6667, 0.5, 0.5023], ["Si", 0.8333, 0.8333, 0.5023], ["Si", 0.6667, 1.0, 0.5023], ["Si", 0.8333, 0.3333, 0.5023], ["Si", 0.0, 0.6667, 0.5023], ["Si", 0.0, 0.1667, 0.5023], ["C", 0.1667, 0.6667, 0.4881], ["C", 0.3333, 0.0, 0.4881], ["C", 0.1667, 0.1667, 0.4881], ["C", 0.3333, 0.5, 0.4881], ["C", 0.5, 0.8333, 0.4881], ["C", 0.5, 0.3333, 0.4881], ["C", 0.6667, 0.6667, 0.4881], ["C", 0.8333, 0.0, 0.4881], ["C", 0.6667, 0.1667, 0.4881], ["C", 0.8333, 0.5, 0.4881], ["C", 0.0, 0.8333, 0.4881], ["C", 0.0, 0.3333, 0.4881], ["Si", 0.1667, 0.6667, 0.4457], ["Si", 0.3333, 0.0, 0.4457], ["Si", 0.1667, 0.1667, 0.4457], ["Si", 0.3333, 0.5, 0.4457], ["Si", 0.5, 0.8333, 0.4457], ["Si", 0.5, 0.3333, 0.4457], ["Si", 0.6667, 0.6667, 0.4457], ["Si", 0.8333, 0.0, 0.4457], ["Si", 0.6667, 0.1667, 0.4457], ["Si", 0.8333, 0.5, 0.4457], ["Si", 0.0, 0.8333, 0.4457], ["Si", 0.0, 0.3333, 0.4457], ["C", 1.0, 0.5, 0.4317], ["C", 0.1667, 0.8333, 0.4317], ["C", 0.0, 0.0, 0.4317], ["C", 0.1667, 0.3333, 0.4317], ["C", 0.3333, 0.6667, 0.4317], ["C", 0.3333, 0.1667, 0.4317], ["C", 0.5, 0.5, 0.4317], ["C", 0.6667, 0.8333, 0.4317], ["C", 0.5, 1.0, 0.4317], ["C", 0.6667, 0.3333, 0.4317], ["C", 0.8333, 0.6667, 0.4317], ["C", 0.8333, 0.1667, 0.4317], ["Si", 1.0, 0.5, 0.3892], ["Si", 0.1667, 0.8333, 0.3892], ["Si", 0.0, 0.0, 0.3892], ["Si", 0.1667, 0.3333, 0.3892], ["Si", 0.3333, 0.6667, 0.3892], ["Si", 0.3333, 0.1667, 0.3892], ["Si", 0.5, 0.5, 0.3892], ["Si", 0.6667, 0.8333, 0.3892], ["Si", 0.5, 1.0, 0.3892], ["Si", 0.6667, 0.3333, 0.3892], ["Si", 0.8333, 0.6667, 0.3892], ["Si", 0.8333, 0.1667, 0.3892], ["C", 0.1667, 0.6667, 0.375], ["C", 0.3333, 0.0, 0.375], ["C", 0.1667, 0.1667, 0.375], ["C", 0.3333, 0.5, 0.375], ["C", 0.5, 0.8333, 0.375], ["C", 0.5, 0.3333, 0.375], ["C", 0.6667, 0.6667, 0.375], ["C", 0.8333, 0.0, 0.375], ["C", 0.6667, 0.1667, 0.375], ["C", 0.8333, 0.5, 0.375], ["C", 0.0, 0.8333, 0.375], ["C", 0.0, 0.3333, 0.375], ["H", 0.1667, 0.6667, 0.351], ["H", 0.3333, 0.0, 0.351], ["H", 0.1667, 0.1667, 0.351], ["H", 0.3333, 0.5, 0.351], ["H", 0.5, 0.8333, 0.351], ["H", 0.5, 0.3333, 0.351], ["H", 0.6667, 0.6667, 0.351], ["H", 0.8333, 0.0, 0.351], ["H", 0.6667, 0.1667, 0.351], ["H", 0.8333, 0.5, 0.351], ["H", 0.0, 0.8333, 0.351], ["H", 0.0, 0.3333, 0.351], ["Si", 0.0003, 0.4984, 0.0009], ["Si", 0.1734, 0.832, 0.0006], ["Si", 0.0051, 0.9967, 0.9989], ["Si", 0.1686, 0.3306, 0.0006], ["Si", 0.3329, 0.6619, 0.0011], ["Si", 0.3379, 0.161, 0.9987], ["Si", 0.503, 0.5001, 0.0008], ["Si", 0.6665, 0.8305, 0.9998], ["Si", 0.5028, 0.9976, 0.9998], ["Si", 0.6701, 0.3329, 0.0], ["Si", 0.8337, 0.665, 0.0022], ["Si", 0.8371, 0.1674, 0.0007], ["C", 0.1689, 0.6642, 0.015], ["C", 0.3375, 0.9976, 0.0147], ["C", 0.1697, 0.1635, 0.0132], ["C", 0.3357, 0.4984, 0.0148], ["C", 0.5006, 0.8303, 0.0137], ["C", 0.5018, 0.3324, 0.0133], ["C", 0.6673, 0.6666, 0.015], ["C", 0.836, 0.9977, 0.0126], ["C", 0.6687, 0.1646, 0.0139], ["C", 0.8345, 0.4988, 0.0149], ["C", 0.0042, 0.8316, 0.0138], ["C", 0.0021, 0.332, 0.0145], ["Si", 0.1672, 0.6664, 0.0569], ["Si", 0.3341, 0.9996, 0.0566], ["Si", 0.1672, 0.1657, 0.056], ["Si", 0.3337, 0.4998, 0.0569], ["Si", 0.4997, 0.8326, 0.0565], ["Si", 0.5, 0.333, 0.0561], ["Si", 0.6662, 0.6666, 0.057], ["Si", 0.8339, 0.9994, 0.056], ["Si", 0.6667, 0.1662, 0.0564], ["Si", 0.8334, 0.4996, 0.0568], ["Si", 0.0012, 0.8334, 0.0564], ["Si", 0.0002, 0.3331, 0.0567], ["C", 0.1667, 0.5, 0.0706], ["C", 0.3333, 0.8333, 0.0706], ["C", 0.1667, 1.0, 0.0706], ["C", 0.3333, 0.3333, 0.0706], ["C", 0.5, 0.6667, 0.0706], ["C", 0.5, 0.1667, 0.0706], ["C", 0.6667, 0.5, 0.0706], ["C", 0.8333, 0.8333, 0.0706], ["C", 0.6667, 1.0, 0.0706], ["C", 0.8333, 0.3333, 0.0706], ["C", 0.0, 0.6667, 0.0706], ["C", 0.0, 0.1667, 0.0706], ["Si", 0.1667, 0.5, 0.1131], ["Si", 0.3333, 0.8333, 0.1131], ["Si", 0.1667, 1.0, 0.1131], ["Si", 0.3333, 0.3333, 0.1131], ["Si", 0.5, 0.6667, 0.1131], ["Si", 0.5, 0.1667, 0.1131], ["Si", 0.6667, 0.5, 0.1131], ["Si", 0.8333, 0.8333, 0.1131], ["Si", 0.6667, 1.0, 0.1131], ["Si", 0.8333, 0.3333, 0.1131], ["Si", 0.0, 0.6667, 0.1131], ["Si", 0.0, 0.1667, 0.1131], ["C", 0.1667, 0.6667, 0.1272], ["C", 0.3333, 0.0, 0.1272], ["C", 0.1667, 0.1667, 0.1272], ["C", 0.3333, 0.5, 0.1272], ["C", 0.5, 0.8333, 0.1272], ["C", 0.5, 0.3333, 0.1272], ["C", 0.6667, 0.6667, 0.1272], ["C", 0.8333, 0.0, 0.1272], ["C", 0.6667, 0.1667, 0.1272], ["C", 0.8333, 0.5, 0.1272], ["C", 0.0, 0.8333, 0.1272], ["C", 0.0, 0.3333, 0.1272], ["Si", 0.1667, 0.6667, 0.1696], ["Si", 0.3333, 0.0, 0.1696], ["Si", 0.1667, 0.1667, 0.1696], ["Si", 0.3333, 0.5, 0.1696], ["Si", 0.5, 0.8333, 0.1696], ["Si", 0.5, 0.3333, 0.1696], ["Si", 0.6667, 0.6667, 0.1696], ["Si", 0.8333, 0.0, 0.1696], ["Si", 0.6667, 0.1667, 0.1696], ["Si", 0.8333, 0.5, 0.1696], ["Si", 0.0, 0.8333, 0.1696], ["Si", 0.0, 0.3333, 0.1696], ["C", 1.0, 0.5, 0.1836], ["C", 0.1667, 0.8333, 0.1836], ["C", 0.0, 0.0, 0.1836], ["C", 0.1667, 0.3333, 0.1836], ["C", 0.3333, 0.6667, 0.1836], ["C", 0.3333, 0.1667, 0.1836], ["C", 0.5, 0.5, 0.1836], ["C", 0.6667, 0.8333, 0.1836], ["C", 0.5, 1.0, 0.1836], ["C", 0.6667, 0.3333, 0.1836], ["C", 0.8333, 0.6667, 0.1836], ["C", 0.8333, 0.1667, 0.1836], ["Si", 1.0, 0.5, 0.2262], ["Si", 0.1667, 0.8333, 0.2262], ["Si", 0.0, 0.0, 0.2262], ["Si", 0.1667, 0.3333, 0.2262], ["Si", 0.3333, 0.6667, 0.2262], ["Si", 0.3333, 0.1667, 0.2262], ["Si", 0.5, 0.5, 0.2262], ["Si", 0.6667, 0.8333, 0.2262], ["Si", 0.5, 1.0, 0.2262], ["Si", 0.6667, 0.3333, 0.2262], ["Si", 0.8333, 0.6667, 0.2262], ["Si", 0.8333, 0.1667, 0.2262], ["C", 0.1667, 0.6667, 0.2403], ["C", 0.3333, 0.0, 0.2403], ["C", 0.1667, 0.1667, 0.2403], ["C", 0.3333, 0.5, 0.2403], ["C", 0.5, 0.8333, 0.2403], ["C", 0.5, 0.3333, 0.2403], ["C", 0.6667, 0.6667, 0.2403], ["C", 0.8333, 0.0, 0.2403], ["C", 0.6667, 0.1667, 0.2403], ["C", 0.8333, 0.5, 0.2403], ["C", 0.0, 0.8333, 0.2403], ["C", 0.0, 0.3333, 0.2403], ["H", 0.1667, 0.6667, 0.2643], ["H", 0.3333, 0.0, 0.2643], ["H", 0.1667, 0.1667, 0.2643], ["H", 0.3333, 0.5, 0.2643], ["H", 0.5, 0.8333, 0.2643], ["H", 0.5, 0.3333, 0.2643], ["H", 0.6667, 0.6667, 0.2643], ["H", 0.8333, 0.0, 0.2643], ["H", 0.6667, 0.1667, 0.2643], ["H", 0.8333, 0.5, 0.2643], ["H", 0.0, 0.8333, 0.2643], ["H", 0.0, 0.3333, 0.2643], ["O", 0.0327, 0.1618, 0.9183], ["O", 0.6605, 0.735, 0.7789], ["O", 0.9254, 0.7116, 0.762], ["Ta", 0.0548, 0.7987, 0.7272], ["Al", 0.9784, 0.7138, 0.7993], ["Ta", 0.0426, 0.9867, 0.9194], ["O", 0.8648, 0.3172, 0.8214], ["O", 0.9626, 0.1206, 0.7054], ["Al", 0.4523, 0.3407, 0.6793], ["O", 0.0108, 0.5068, 0.6517], ["O", 0.2168, 0.8851, 0.7536], ["O", 0.4952, 0.3929, 0.87], ["Al", 0.4845, 0.7114, 0.7707], ["Al", 0.7138, 0.7508, 0.817], ["O", 0.031, 0.0067, 0.8731], ["O", 0.3192, 0.6448, 0.962], ["O", 0.856, 0.7524, 0.7139], ["Ta", 0.2604, 0.9511, 0.8307], ["O", 0.1603, 0.4382, 0.8002], ["O", 0.3479, 0.1399, 0.9634], ["O", 0.233, 0.7865, 0.8518], ["O", 0.6588, 0.2927, 0.8621], ["O", 0.506, 0.4872, 0.6508], ["O", 0.6512, 0.8192, 0.9623], ["Al", 0.6642, 0.6472, 0.6686], ["O", 0.3396, 0.6254, 0.7064], ["O", 0.0095, 0.5112, 0.9648], ["Al", 0.33, 0.4844, 0.9473], ["Al", 0.2851, 0.7607, 0.8892], ["Al", 0.9902, 0.4261, 0.7937], ["O", 0.6593, 0.3292, 0.6508], ["O", 0.0258, 0.0365, 0.6532], ["O", 0.7621, 0.2861, 0.7104], ["O", 0.6454, 0.4593, 0.7545], ["O", 0.1832, 0.344, 0.9646], ["O", 0.847, 0.1769, 0.9636], ["Al", 0.5481, 0.8709, 0.9346], ["Ta", 0.1551, 0.565, 0.6819], ["Al", 0.4031, 0.9671, 0.7635], ["O", 0.914, 0.3594, 0.7592], ["O", 0.8262, 0.3303, 0.9097], ["O", 0.0126, 0.9853, 0.962], ["Ta", 0.9529, 0.0792, 0.8465], ["O", 0.466, 0.8486, 0.7517], ["Al", 0.4849, 0.2239, 0.8776], ["O", 0.8949, 0.1873, 0.8722], ["O", 0.3094, 0.4603, 0.8438], ["O", 0.6129, 0.6361, 0.8481], ["O", 0.8127, 0.667, 0.966], ["O", 0.5117, 0.1892, 0.9145], ["O", 0.791, 0.9271, 0.8297], ["O", 0.4901, 0.0271, 0.6509], ["O", 0.6462, 0.7995, 0.7203], ["Ta", 0.312, 0.0013, 0.6788], ["O", 0.5951, 0.5292, 0.7011], ["O", 0.3595, 0.8867, 0.7009], ["O", 0.3953, 0.9764, 0.8029], ["Al", 0.2071, 0.298, 0.7895], ["O", 0.4018, 0.703, 0.8052], ["O", 0.3493, 0.266, 0.7856], ["O", 0.8621, 0.8111, 0.9141], ["O", 0.8164, 0.6592, 0.6518], ["O", 0.4803, 0.1907, 0.6943], ["Ta", 0.6958, 0.6698, 0.9345], ["O", 0.8134, 0.6599, 0.8177], ["Al", 0.5223, 0.3096, 0.7767], ["Ta", 0.2436, 0.5968, 0.8309], ["Ta", 0.8659, 0.1779, 0.9222], ["Al", 0.4807, 0.8186, 0.7111], ["O", 0.8075, 0.1778, 0.6518], ["O", 0.1443, 0.6424, 0.9103], ["O", 0.3342, 0.1796, 0.6513], ["O", 0.8657, 0.5416, 0.8612], ["Ta", 0.434, 0.542, 0.8767], ["Ta", 0.6844, 0.6359, 0.7386], ["O", 0.6753, 0.5052, 0.9157], ["O", 0.7064, 0.0054, 0.9156], ["O", 0.6514, 0.7953, 0.6538], ["O", 0.2121, 0.9851, 0.9155], ["Al", 0.3772, 0.0268, 0.9374], ["O", 0.1506, 0.3349, 0.6522], ["O", 0.0791, 0.1717, 0.8156], ["O", 0.3373, 0.1004, 0.8577], ["O", 0.3764, 0.6867, 0.8683], ["O", 0.5507, 0.1626, 0.7608], ["O", 0.8026, 0.1034, 0.7466], ["O", 0.5035, 0.9857, 0.9625], ["O", 0.2904, 0.3123, 0.6984], ["Al", 0.1544, 0.6569, 0.9479], ["O", 0.1889, 0.858, 0.6504], ["O", 0.0814, 0.4842, 0.8592], ["O", 0.5003, 0.519, 0.9632], ["O", 0.1552, 0.3074, 0.752], ["O", 0.0954, 0.4034, 0.7075], ["Al", 0.7329, 0.2255, 0.7479], ["O", 0.681, 0.3356, 0.9644], ["Ta", 0.664, 0.183, 0.6767], ["Al", 0.2902, 0.4447, 0.7247], ["Al", 0.1074, 0.1887, 0.6777], ["O", 0.5503, 0.7018, 0.9129], ["O", 0.0839, 0.8923, 0.8129], ["Al", 0.9863, 0.2578, 0.7345], ["O", 0.41, 0.8898, 0.9139], ["O", 0.4422, 0.5523, 0.75], ["O", 0.305, 0.6598, 0.6518], ["O", 0.0786, 0.6604, 0.7062], ["O", 0.1933, 0.8246, 0.964], ["O", 0.3187, 0.4445, 0.9094], ["O", 0.0668, 0.6112, 0.8048], ["Al", 0.7768, 0.9902, 0.7148], ["Al", 0.6763, 0.3445, 0.9267], ["O", 0.6182, 0.3783, 0.8106], ["Ta", 0.8811, 0.3694, 0.8619], ["Ta", 0.6796, 0.4857, 0.8445], ["O", 0.1514, 0.9744, 0.7032], ["O", 0.6308, 0.0004, 0.6973]]}, "definitions": "The barrier for holes is the channel's valence edge less the insulator's, and that for electrons is the insulator's conduction edge less the channel's. By our own rule, the glass's valence edge passes over one filled level for every 20 anions, which in oxides usually puts it 0.2 to 0.7 eV under the highest, and with nitrogen can put it further. Its conduction edge passes over up to as many empty levels that are spread over fewer than ten atoms.", "run_times": ["r²SCAN and HSE06 on the channel's crystal (8 atoms): 8 s on 16 vCPUs (Intel Xeon).", "melt, quench and vibrations of the glass with PET-MAD, 6 runs (110 atoms): 2,132 to 2,252 s each on 4 vCPUs (AMD EPYC).", "r²SCAN relaxation of the glass in the DFT code, 6 runs (110 atoms): 205 to 323 s each on 16 vCPUs (AMD EPYC, Intel Xeon).", "levels of the glass in the DFT code, once with HSE06 and twice with dielectric-dependent PBE0, 6 runs (110 atoms): 183 to 778 s each on 16 vCPUs (AMD EPYC, Intel Xeon).", "melt and quench of the insulator on the channel with PET-MAD, 10 runs (284 atoms): 673 to 5,491 s each on 16 vCPUs (AMD EPYC, Intel Xeon).", "r²SCAN relaxation of the stack in the DFT code, 10 runs (380 atoms): 177 to 389 s each on 16 vCPUs (AMD EPYC, Intel Xeon)."]}